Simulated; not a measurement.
{"formula": "NbPt8", "space_group": "I4/mmm", "property": "Bader charges", "method": {"name": "r²SCAN, with Bader's analysis of the density", "program": "our DFT code", "known_error": "In our tests on over 100 crystals, our DFT code's and VASP's mean charges of an element differed by 0.01 e in the median, and by about 0.3 e at most, in perchlorates, where our DFT code's match a calculation with all the electrons."}, "notes": ["Sites are numbered by element in the order of the structure's list, and are given only where an element's atoms differ by 0.05 e or more.", "A Bader charge is not an oxidation state: in a salt it's usually smaller, and in an alloy it also counts how the atoms share the space.", "Our own script averages the atoms' charges, and gives any maximum of the density on a bond between two like atoms of a non-metal or metalloid to those atoms.", "Electrons between the atoms, as in an electride, count as an atom's unless the density has a maximum there.", "The values leave out spin–orbit coupling."], "values": {"mean_charges_e": {"Nb": 1.8, "Pt": -0.22}, "charges_of_unlike_sites_e": {"Pt1": -0.27, "Pt2": -0.18}, "mean_basin_volumes_Å3": {"Nb": 11.1, "Pt": 16.0}}, "structure": {"cell": {"a": 8.403, "c": 3.932}, "sites": [["Nb", "2a", 0, 0, 0], ["Pt", "8h", 0.3375, 0.3375, 0], ["Pt", "8i", 0.3299, 0, 0]], "relaxed_in": "r²SCAN", "starting_structure": "a calculated one, made by putting other elements into a structure from the Materials Project or the Crystallography Open Database and relaxing it with the learned potential PET-OMat"}, "ground_state": {"method": "r²SCAN", "program": "our DFT code", "energy_above_hull_meV_per_atom": 0, "magnetic_order": "none"}, "run_times": {"this_property": ["Our DFT code, r²SCAN single point with Bader charges (9 atoms, 648 k-points): 33 s on 4 vCPUs (AMD EPYC)."]}}